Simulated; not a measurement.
{"material": "amorphous SiO₂/largely crystalline HfO₂ with an oxide layer of 75% Sn and 25% Y", "family": "dipole layers between amorphous silica and largely crystalline hafnia", "design": {"dopant": "Sn", "codopant": "Y", "share": 25}, "added_cations_1e14_per_cm2": {"Sn": 5.44, "Y": 1.81}, "method": "Learned potentials made this structure. NEP89 quenched the two films, and PET-MAD relaxed them, and then, with every mass set to 25 u, melted the middle of the stack at 5000 K, held it at 3200 K for 4.5 ps, cooled it to 1400 K in 9 ps and then to 100 K, and relaxed it. r²SCAN at 500 eV (PAW, Γ point, dipole correction) then relaxed it for up to 12 steps, towards 0.12 eV/Å. Atoms tagged 0 stayed where the potentials put them, and those tagged 2 moved as one body. The undoped stacks' and crystalline oxides' values were calculated beforehand in the DFT code, with the same PAW files. A threshold shift is the vacuum step of a blank, which is the same stack with a layer of HfO₂, less this stack's.", "check_against_measurements": "This method missed its check: for six elements, differences between mean shifts were 0.32 V off, where 0.25 was allowed and predicting no change gives 0.44. That supports a large change's direction, and not its size. The other quantities are unchecked. No measured shift was compared for Sn. Measured with Y alone, in other stacks: −0.14 V for 0.1 nm of its oxide, and −0.22 V for 0.7 nm (Zheng et al., IEEE Transactions on Electron Devices, 2022).", "limits": "There is no silicon channel, gate metal or fixed charge, and the layer was put at the interface by hand. The potentials have no explicit long-range electrostatics. PET-MAD's energies favour large dipoles more than r²SCAN's do, so it probably exaggerates differences between layers. The slab's free faces can set its gap. The melt's height is fixed by an assumed volume for each oxide, which the added thickness mostly repeats.", "note": "This is one small glass. Its step scatters from glass to glass by 0.6 to 1.2 V, depending on the layer, so only the mean of many is a prediction. A state's shares are as the DFT code divides it among the atoms, and another division would give other shares.", "zero_of_the_shifts": "The blank only adds HfO₂ to HfO₂, which should shift nothing, yet its vacuum step lies 0.26 ± 0.05 V from that of the stack with no layer, for an unknown cause. So the zero of these shifts is unsure by about that much, and those from the blank were mostly more negative than the measured ones. This layer's mean shift is negative from the blank and positive from the stack with no layer, so the calculation doesn't show which way it moves a threshold.", "threshold_shift_of_all_cells_V": {"mean": -0.056, "standard_error": 0.067, "cells": 123, "mean_from_the_stack_with_no_layer": 0.187}, "r2SCAN": {"vacuum_step_hafnia_less_silica_eV": -1.635, "slab_gap_eV": 1.189, "highest_filled_state_shares": {"O": 0.94, "Si": 0.01, "Hf": 0.04, "Sn": 0.01, "Y": 0.01}, "lowest_empty_state_shares": {"O": 0.49, "Si": 0.01, "Hf": 0.02, "Sn": 0.48, "Y": 0.0}, "threshold_shift_V": -0.19, "largest_force_left_eV_per_angstrom": 0.108, "dopants": {"Sn": {"effective_coordination_number": 4.32, "oxygen_bond_angstrom": 1.986, "share_of_its_oxygens_on_Si": 0.32, "share_of_its_oxygens_on_Hf": 0.5}, "Y": {"effective_coordination_number": 5.69, "oxygen_bond_angstrom": 2.308, "share_of_its_oxygens_on_Si": 0.25, "share_of_its_oxygens_on_Hf": 0.75}}, "Si_O_Si_bridges": 42, "oxygens_on_one_Si": 12, "O_O_bonds": 0}, "structure_from_the_learned_potentials": {"cell_angstrom": [10.5, 10.5, 29.0], "elements": "O Si O O O O O O Si Si O O O Si O O O Si O O Si O O O Si Si O Si Si Si Si O O O O O O Si Si O Si O Si O O O O O Si Si O O O Si O O O Si O O Si O Si O O Si Si O O O O O Hf O O O Hf O O O O O O O O O Hf O Hf O O O O O O O Hf O O O O O Hf O Hf O O O Hf O Hf Hf Hf O O O Hf O Hf Hf O O O Hf Hf O Hf O Hf O O Hf O O O Hf O Hf Hf Hf O Hf O O Sn Sn O O O O O O O Y O Sn O O O Sn O O Sn O Y Sn O", "tags": "11000011000111110101000110110001100010001001010111000100100101010110100021211122221122221212212211122111121222221212111121122122212211111212211111111111111111111111111", "positions_angstrom": [[9.074, 1.705, 12.51], [0.856, 1.02, 9.29], [7.84, 9.416, 5.63], [8.157, 5.403, 7.42], [1.144, 0.239, 5.877], [3.814, 4.537, 5.618], [7.012, 8.691, 10.208], [6.96, 0.766, 9.579], [5.002, 1.686, 6.153], [2.759, 5.348, 6.58], [5.724, 2.92, 5.407], [1.238, 7.628, 12.978], [4.647, 9.899, 9.811], [3.261, 10.006, 10.636], [3.078, 3.728, 10.983], [4.818, 4.502, 12.663], [7.448, 3.324, 8.928], [9.966, 5.985, 10.892], [1.737, 1.59, 7.999], [3.551, 0.501, 11.86], [8.158, 5.497, 5.792], [0.932, 2.723, 5.679], [3.029, 6.828, 5.999], [9.384, 5.031, 9.714], [0.563, 0.439, 14.956], [9.995, 9.21, 8.683], [9.639, 8.876, 10.206], [0.781, 4.526, 13.407], [6.322, 9.556, 6.197], [4.019, 7.942, 6.615], [8.679, 4.283, 8.47], [4.988, 5.55, 10.056], [8.688, 6.888, 11.397], [1.177, 5.092, 6.479], [6.14, 9.698, 7.814], [0.122, 8.522, 5.634], [0.923, 2.975, 13.029], [4.744, 5.787, 8.477], [5.435, 4.437, 5.861], [9.903, 0.354, 8.732], [4.01, 5.027, 11.314], [5.652, 0.36, 5.536], [0.051, 3.935, 6.257], [3.044, 6.215, 11.739], [9.838, 3.474, 7.652], [5.393, 2.614, 10.341], [8.956, 8.503, 7.67], [1.988, 0.003, 9.807], [0.188, 1.725, 12.317], [6.292, 2.179, 9.101], [4.578, 7.365, 8.051], [5.369, 8.294, 5.783], [9.338, 4.465, 5.303], [8.355, 8.465, 11.127], [8.583, 6.984, 5.392], [2.973, 9.179, 6.524], [0.497, 1.795, 10.695], [1.333, 9.26, 6.481], [5.412, 1.902, 7.698], [0.061, 5.109, 12.087], [9.041, 8.372, 6.048], [3.693, 2.627, 16.177], [1.845, 1.586, 6.38], [0.961, 1.847, 15.718], [5.596, 4.886, 7.424], [1.894, 7.337, 11.554], [6.199, 9.842, 9.406], [3.397, 1.702, 5.97], [0.753, 0.519, 13.295], [3.217, 5.222, 8.163], [0.969, 8.95, 8.038], [6.674, 5.241, 5.163], [6.452, 7.705, 23.411], [1.47, 9.736, 15.579], [10.408, 5.967, 23.784], [1.521, 7.341, 16.867], [7.732, 9.422, 17.875], [9.352, 2.45, 20.232], [2.35, 9.463, 23.831], [5.154, 9.454, 23.781], [2.668, 4.208, 22.008], [10.449, 4.219, 21.821], [4.029, 9.442, 20.222], [4.416, 2.387, 20.105], [2.35, 5.957, 23.825], [7.924, 0.709, 22.02], [6.45, 0.706, 23.407], [7.596, 9.459, 23.837], [0.084, 4.155, 19.743], [10.455, 0.71, 21.824], [1.293, 8.859, 19.166], [10.4, 2.47, 23.775], [2.674, 0.708, 22.016], [3.718, 0.264, 17.795], [5.205, 7.7, 21.822], [7.927, 7.713, 22.026], [2.233, 9.314, 17.471], [8.645, 2.723, 15.974], [6.122, 6.946, 14.581], [5.198, 4.205, 21.815], [2.344, 2.462, 23.826], [6.544, 0.912, 14.414], [4.941, 0.544, 19.378], [6.391, 9.521, 19.34], [2.074, 2.397, 17.366], [10.457, 7.724, 21.831], [2.219, 4.975, 14.062], [7.921, 4.214, 22.014], [3.788, 5.957, 22.298], [7.591, 2.459, 23.826], [9.039, 5.963, 22.31], [1.2, 4.211, 23.404], [2.62, 6.002, 17.986], [5.203, 0.701, 21.82], [9.396, 9.486, 20.242], [5.153, 5.95, 23.776], [5.172, 7.694, 19.654], [10.191, 4.948, 14.539], [10.351, 7.705, 19.714], [7.816, 5.871, 18.531], [5.149, 2.458, 23.773], [4.139, 2.237, 13.834], [6.432, 9.352, 16.374], [1.206, 7.713, 23.414], [1.201, 0.712, 23.409], [3.865, 6.047, 20.103], [3.79, 9.458, 22.303], [7.596, 5.956, 23.835], [9.034, 2.463, 22.301], [6.392, 5.992, 20.001], [10.406, 9.471, 23.795], [3.785, 2.459, 22.296], [1.257, 2.637, 19.308], [1.216, 4.281, 17.086], [8.874, 0.48, 18.152], [4.026, 4.05, 14.74], [1.189, 0.579, 17.989], [6.446, 4.207, 23.403], [10.294, 0.767, 19.498], [9.043, 9.463, 22.315], [2.675, 7.71, 22.019], [5.002, 4.327, 19.655], [9.273, 4.352, 18.275], [9.151, 5.953, 20.214], [8.222, 0.36, 13.681], [6.904, 2.915, 16.803], [3.783, 7.765, 18.117], [3.544, 4.223, 18.3], [3.822, 8.877, 15.602], [5.992, 4.024, 15.381], [1.115, 5.955, 19.387], [0.779, 6.855, 10.438], [6.301, 7.19, 17.876], [2.234, 7.382, 14.826], [8.877, 7.733, 18.259], [7.374, 5.414, 14.399], [8.204, 9.284, 12.489], [8.179, 5.535, 16.378], [6.558, 4.109, 18.353], [5.252, 7.603, 16.206], [9.493, 10.486, 15.133], [2.834, 8.547, 11.083], [9.835, 4.271, 16.331], [3.806, 5.988, 16.008], [4.84, 0.523, 15.639], [4.191, 2.35, 11.882], [6.042, 1.325, 17.576]]}, "structure_after_r2SCAN": {"cell_angstrom": [10.5, 10.5, 29.0], "elements": "O Si O O O O O O Si Si O O O Si O O O Si O O Si O O O Si Si O Si Si Si Si O O O O O O Si Si O Si O Si O O O O O Si Si O O O Si O O O Si O O Si O Si O O Si Si O O O O O Hf O O O Hf O O O O O O O O O Hf O Hf O O O O O O O Hf O O O O O Hf O Hf O O O Hf O Hf Hf Hf O O O Hf O Hf Hf O O O Hf Hf O Hf O Hf O O Hf O O O Hf O Hf Hf Hf O Hf O O Sn Sn O O O O O O O Y O Sn O O O Sn O O Sn O Y Sn O", "tags": "11000011000111110101000110110001100010001001010111000100100101010110100021211122221122221212212211122111121222221212111121122122212211111212211111111111111111111111111", "positions_angstrom": [[8.991, 1.75, 12.422], [0.826, 1.034, 9.239], [7.84, 9.416, 5.63], [8.157, 5.403, 7.42], [1.144, 0.239, 5.877], [3.814, 4.537, 5.618], [6.984, 8.679, 10.204], [7.015, 0.769, 9.561], [5.002, 1.686, 6.153], [2.759, 5.348, 6.58], [5.724, 2.92, 5.407], [1.206, 7.799, 12.607], [4.67, 10.052, 9.762], [3.247, 9.913, 10.502], [3.128, 3.752, 11.066], [4.912, 4.742, 12.715], [7.448, 3.324, 8.928], [9.967, 6.048, 10.772], [1.737, 1.59, 7.999], [3.483, 0.261, 11.868], [8.158, 5.497, 5.792], [0.932, 2.723, 5.679], [3.029, 6.828, 5.999], [9.277, 5.065, 9.718], [0.559, 0.242, 14.708], [9.995, 9.21, 8.683], [9.61, 8.916, 10.216], [0.754, 4.437, 13.143], [6.322, 9.556, 6.197], [4.019, 7.942, 6.615], [8.679, 4.283, 8.47], [5.0, 5.553, 10.058], [8.741, 6.932, 11.435], [1.177, 5.092, 6.479], [6.14, 9.698, 7.814], [0.122, 8.522, 5.634], [0.924, 2.875, 12.879], [4.744, 5.787, 8.477], [5.435, 4.437, 5.861], [9.903, 0.354, 8.732], [4.073, 5.066, 11.346], [5.652, 0.36, 5.536], [0.051, 3.935, 6.257], [2.992, 6.211, 11.704], [9.838, 3.474, 7.652], [5.408, 2.595, 10.302], [8.956, 8.503, 7.67], [1.944, 0.045, 9.84], [0.098, 1.69, 12.166], [6.322, 2.162, 9.056], [4.578, 7.365, 8.051], [5.369, 8.294, 5.783], [9.338, 4.465, 5.303], [8.329, 8.504, 11.134], [8.583, 6.984, 5.392], [2.973, 9.179, 6.524], [0.416, 1.872, 10.577], [1.333, 9.26, 6.481], [5.412, 1.902, 7.698], [0.229, 5.106, 11.808], [9.041, 8.372, 6.048], [3.675, 2.422, 15.809], [1.845, 1.586, 6.38], [0.934, 1.653, 15.472], [5.596, 4.886, 7.424], [1.891, 7.328, 11.248], [6.226, 9.86, 9.388], [3.397, 1.702, 5.97], [0.634, 0.416, 13.053], [3.217, 5.222, 8.163], [0.969, 8.95, 8.038], [6.674, 5.241, 5.163], [6.314, 7.477, 22.88], [1.55, 9.571, 15.214], [10.27, 5.739, 23.254], [1.596, 7.112, 16.364], [7.726, 9.198, 17.5], [9.192, 2.275, 19.713], [2.212, 9.235, 23.301], [5.016, 9.226, 23.25], [2.53, 3.979, 21.477], [10.311, 3.99, 21.29], [3.915, 9.201, 19.669], [4.279, 2.172, 19.58], [2.212, 5.729, 23.295], [7.786, 0.48, 21.489], [6.312, 0.478, 22.877], [7.458, 9.231, 23.306], [0.007, 3.913, 19.264], [10.317, 0.482, 21.293], [1.366, 8.369, 18.75], [10.262, 2.242, 23.244], [2.536, 0.48, 21.486], [3.558, 0.18, 17.329], [5.067, 7.472, 21.292], [7.789, 7.484, 21.496], [2.201, 9.07, 17.136], [8.687, 2.57, 15.398], [6.441, 6.96, 14.135], [5.06, 3.976, 21.284], [2.206, 2.234, 23.296], [6.664, 1.082, 14.605], [4.883, 0.329, 18.971], [6.338, 9.254, 18.924], [2.128, 2.064, 17.084], [10.319, 7.496, 21.301], [2.123, 4.884, 13.894], [7.783, 3.986, 21.484], [3.65, 5.729, 21.767], [7.453, 2.231, 23.295], [8.901, 5.734, 21.78], [1.062, 3.983, 22.873], [2.565, 5.809, 17.629], [5.065, 0.473, 21.289], [9.293, 9.259, 19.641], [5.015, 5.722, 23.246], [5.141, 7.479, 19.157], [9.982, 4.787, 14.114], [10.265, 7.434, 19.221], [7.756, 5.588, 18.056], [5.011, 2.23, 23.242], [4.306, 2.178, 13.513], [6.43, 9.202, 15.981], [1.068, 7.484, 22.884], [1.063, 0.483, 22.878], [3.783, 5.848, 19.528], [3.652, 9.23, 21.772], [7.458, 5.728, 23.304], [8.896, 2.235, 21.77], [6.32, 5.722, 19.497], [10.268, 9.242, 23.264], [3.647, 2.23, 21.766], [1.183, 2.381, 18.909], [1.273, 4.05, 16.692], [8.668, 0.41, 17.668], [3.979, 3.966, 14.503], [1.064, 0.237, 17.68], [6.308, 3.979, 22.872], [10.109, 0.597, 19.045], [8.905, 9.235, 21.784], [2.537, 7.482, 21.488], [4.976, 4.076, 19.121], [9.224, 4.054, 17.764], [9.066, 5.694, 19.686], [8.237, 0.418, 13.664], [7.002, 2.398, 16.361], [3.847, 7.614, 17.543], [3.513, 4.03, 17.79], [3.936, 8.729, 14.958], [6.07, 3.799, 15.044], [1.029, 5.684, 18.923], [0.747, 6.864, 10.162], [6.313, 6.942, 17.377], [2.315, 7.28, 14.337], [8.849, 7.475, 17.745], [7.216, 5.24, 14.356], [8.079, 9.362, 12.468], [8.304, 5.382, 15.955], [6.546, 3.798, 17.804], [5.285, 7.504, 15.749], [9.516, 10.255, 14.979], [2.924, 8.368, 10.597], [9.951, 3.986, 15.909], [4.023, 5.852, 15.478], [4.683, 0.384, 15.258], [4.066, 2.118, 11.611], [5.922, 1.068, 17.298]]}, "run_times": ["melt and quench of 2 cells with the learned potential PET-MAD, 64 runs (167 atoms): 2,192 to 5,399 s each on 4 vCPUs (AMD EPYC, Intel Xeon).", "r²SCAN relaxation, 127 runs (167 atoms): 117 to 1,279 s each on 16 vCPUs (AMD EPYC, Intel Xeon).", "HSE06 single point, 4 runs (167 atoms): 496 to 995 s each on 16 vCPUs (AMD EPYC, Intel Xeon)."]}